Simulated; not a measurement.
{"formula": "SnCl2", "space_group": "Pnma", "property": "phonon spectrum", "method": {"name": "harmonic phonons by finite displacements in r²SCAN+rVV10", "program": "The DFT code for the forces and phonopy 4.13 for the interpolation, with our own scripts for the force constants and sums", "known_error": "In our tests of r²SCAN on insulators without moments, the highest optical frequency at Γ, without any longitudinal shift, was typically 1.3% from the measured one (91 crystals) and the entropy at 298 K 1.2% (62), with nine in ten within about 6 and 4%, but one soft polar mode was 30% too low."}, "notes": ["The force constants are from frozen waves at 9 distinct wavevectors, on a superlattice that is at least 17 Å across.", "The LO–TO splitting is from Born charges and ε∞ found by perturbation theory with r²SCAN.", "The optical frequencies at Γ are without the shift of the longitudinal modes.", "The sums over the modes are given whether or not the crystal survives to each temperature, and leave out anharmonicity and thermal expansion.", "An instability between the calculated wavevectors could be missed, as could a weak one to a uniform strain.", "The Debye temperature is that of a Debye spectrum with the same mean frequency, and can lie far from the usual one, which rests on the sound waves.", "The dispersion's lines are in the reciprocal axes of the conventional cell, and run from Γ up to the wave that doubles the primitive cell. A point with * is interpolated, which is least sure for the lowest branches, and can make a real mode imaginary. At ζ = 0 the longitudinal modes have their shift for that direction.", "Wavevectors q are in the reciprocal axes of the conventional cell.", "The values leave out spin–orbit coupling.", "The remaining notes are on the crystal's structure and ground state.", "The gap of a halide in r²SCAN+rVV10 is typically 25 to 35% too narrow, by our tests."], "values": {"has_imaginary_modes": false, "highest_frequency_cm-1": 260, "optical_frequencies_at_gamma_cm-1": [17, 24, 24, 24, 44, 49, 55, 72, 80, 83, 87, 88, 101, 107, 116, 137, 139, 145, 149, 150, 158, 165, 166, 166, 166, 173, 173, 179, 193, 202, 213, 222, 254], "highest_longitudinal_frequency_at_gamma_cm-1": 260, "frequencies_at_zone_boundary_cm-1": {"q = (0, 0, 1/2)": [17, 17, 19, 19, 20, 20, 40, 40, 63, 63, 66, 66, 80, 80, 95, 95, 111, 111, 137, 137, 157, 157, 159, 159, 160, 160, 170, 170, 172, 172, 192, 192, 207, 207, 255, 255], "q = (1/2, 0, 0)": [19, 19, 24, 24, 30, 30, 44, 44, 64, 64, 80, 80, 81, 81, 104, 104, 133, 133, 138, 138, 142, 142, 143, 143, 166, 166, 179, 179, 179, 179, 206, 206, 213, 213, 240, 240], "q = (1/2, 0, 1/2)": [19, 19, 24, 24, 38, 38, 52, 52, 53, 53, 80, 80, 83, 83, 106, 106, 128, 128, 137, 137, 143, 143, 146, 146, 162, 162, 178, 178, 178, 178, 193, 193, 220, 220, 243, 243], "q = (1/2, 1/2, 0)": [21, 21, 21, 21, 58, 58, 58, 58, 71, 71, 71, 71, 98, 98, 98, 98, 114, 114, 114, 114, 145, 145, 145, 145, 155, 155, 155, 155, 178, 178, 178, 178, 227, 227, 227, 227], "q = (1/2, 1/2, 1/2)": [22, 22, 22, 22, 58, 58, 58, 58, 70, 70, 70, 70, 98, 98, 98, 98, 112, 112, 112, 112, 145, 145, 145, 145, 154, 154, 154, 154, 183, 183, 183, 183, 226, 226, 226, 226], "q = (0, 1/2, 0)": [30, 30, 36, 36, 49, 49, 62, 62, 67, 67, 75, 75, 91, 91, 93, 93, 117, 117, 125, 125, 144, 144, 153, 153, 156, 156, 160, 160, 165, 165, 194, 194, 220, 220, 224, 224], "q = (0, 1/2, 1/2)": [31, 31, 31, 31, 44, 44, 68, 68, 70, 70, 72, 72, 87, 87, 95, 95, 118, 118, 124, 124, 144, 144, 154, 154, 156, 156, 160, 160, 173, 173, 188, 188, 212, 212, 230, 230]}, "dispersion_cm-1": {"(ζ, 0, 0)": {"ζ = 0": [0, 0, 0, 17, 24, 24, 24, 44, 55, 67, 72, 80, 87, 88, 101, 107, 116, 117, 137, 139, 149, 150, 158, 165, 166, 166, 166, 173, 173, 179, 193, 202, 213, 222, 222, 260], "ζ = 1/4*": [10, 13, 18, 22, 25, 31, 32, 49, 59, 64, 68, 84, 85, 92, 103, 105, 115, 127, 132, 139, 147, 151, 154, 154, 160, 166, 174, 175, 177, 180, 202, 203, 210, 220, 228, 254], "ζ = 1/2": [19, 19, 24, 24, 30, 30, 44, 44, 64, 64, 80, 80, 81, 81, 104, 104, 133, 133, 138, 138, 142, 142, 143, 143, 166, 166, 179, 179, 179, 179, 206, 206, 213, 213, 240, 240]}, "(0, ζ, 0)": {"ζ = 0": [0, 0, 0, 17, 24, 24, 24, 49, 55, 72, 80, 83, 87, 88, 101, 107, 116, 137, 139, 145, 149, 150, 152, 158, 166, 166, 166, 173, 173, 179, 193, 202, 213, 222, 234, 254], "ζ = 1/4*": [30, 31, 35, 46, 50, 56, 62, 67, 69, 71, 81, 84, 87, 88, 103, 109, 111, 113, 129, 134, 136, 136, 140, 158, 159, 163, 164, 166, 169, 176, 188, 202, 210, 221, 233, 244], "ζ = 1/2": [30, 30, 36, 36, 49, 49, 62, 62, 67, 67, 75, 75, 91, 91, 93, 93, 117, 117, 125, 125, 144, 144, 153, 153, 156, 156, 160, 160, 165, 165, 194, 194, 220, 220, 224, 224]}, "(0, 0, ζ)": {"ζ = 0": [0, 0, 0, 17, 24, 24, 25, 44, 49, 55, 72, 80, 83, 87, 88, 101, 107, 116, 137, 139, 145, 150, 158, 165, 166, 166, 166, 169, 173, 179, 183, 193, 202, 213, 254, 256], "ζ = 1/4*": [9, 14, 17, 22, 22, 23, 23, 47, 50, 58, 74, 75, 77, 86, 90, 99, 108, 115, 137, 139, 149, 153, 158, 162, 163, 167, 167, 168, 172, 174, 188, 193, 204, 211, 255, 256], "ζ = 1/2": [17, 17, 19, 19, 20, 20, 40, 40, 63, 63, 66, 66, 80, 80, 95, 95, 111, 111, 137, 137, 157, 157, 159, 159, 160, 160, 170, 170, 172, 172, 192, 192, 207, 207, 255, 255]}}, "density_of_states": {"bin_width_cm-1": 20, "percent_of_modes": [1, 10, 10, 12, 10, 7, 8, 13, 13, 4, 6, 3, 3]}, "mean_frequency_cm-1": 121, "mean_frequency_by_element_cm-1": {"Sn": 76, "Cl": 143}, "debye_temperature_of_the_mean_frequency_K": 232, "widest_gap_cm-1": 0, "zero_point_energy_meV_per_atom": 22.5, "vibrational_free_energy_meV_per_atom": {"50 K": 21, "100 K": 14, "200 K": -14, "298 K": -54, "600 K": -219, "1000 K": -497}, "vibrational_entropy_J_per_K_mol_atoms": {"50 K": 8.3, "100 K": 18.9, "200 K": 33.8, "298 K": 43.2, "600 K": 60.3, "1000 K": 73.0}, "isochoric_heat_capacity_J_per_K_mol_atoms": {"50 K": 11.4, "100 K": 19.0, "200 K": 23.1, "298 K": 24.1, "600 K": 24.7, "1000 K": 24.9}, "isochoric_specific_heat_at_298_K_J_per_g_K": 0.381, "mean_on_site_force_constant_N_per_m": {"Sn": 61, "Cl": 49}, "rms_displacement_along_one_axis_at_298_K_Å": {"Sn": 0.189, "Cl": 0.164}, "rms_displacement_along_one_axis_at_0_K_Å": {"Sn": 0.053, "Cl": 0.065}, "rms_displacement_by_axis_at_298_K_Å": {"Sn": {"a": 0.206, "b": 0.199, "c": 0.16}, "Cl": {"a": 0.158, "b": 0.171, "c": 0.163}}}, "measured": ["Measured: heat capacity 78.05 J/(mol K) (298.15 K).", "Measured: heat capacity 78 J/(mol K) (298.15 K).", "Measured: heat capacity 26.44 J/(K·mol of atoms) (298 K).", "Measured: standard entropy 31 cal/(mol K) (298 K).", "Measured: standard entropy 44.7 J/(K·mol of atoms) (298 K).", "Measured: standard entropy 132 J/(mol K) (298 K)."], "structure": {"cell": {"a": 7.827, "b": 4.316, "c": 9.304}, "sites": [["Sn", "4c", 0.2305, 0.25, 0.0708], ["Cl", "4c", 0.0226, 0.25, 0.8479], ["Cl", "4c", 0.143, 0.25, 0.4223]], "relaxed_in": "r²SCAN+rVV10", "starting_structure": "a measured one from the Crystallography Open Database"}, "ground_state": {"method": "r²SCAN+rVV10", "program": "dft", "energy_above_hull_meV_per_atom": 0, "magnetic_order": "none"}, "notes_on_the_results": {"notes": ["The zone's boundary is listed only where a wave doubles the cell. The softest mode there has 66% of its kinetic energy on Sn and 34% on Cl, and moves the atoms mostly along a.", "The spectrum has no gap wider than 6 cm⁻¹."]}, "run_times": {"this_property": ["r²SCAN+rVV10 single point, 3 runs (12 atoms): from 11 s (60 k-points) to 16 s (72 k-points) on 4 vCPUs (AMD EPYC), summing to 40 s.", "r²SCAN+rVV10 single point, 78 runs: from 5 s (12 atoms, 64 k-points) to 54 s (72 atoms, 12 k-points) on 16 vCPUs, summing to 28 min.", "r²SCAN DFPT permittivity and Born charges with their ground state (12 atoms, 36 k-points, further k-points of its own for the field's response): 13 s on 16 vCPUs (AMD EPYC).", "phonopy, phonon spectrum and thermal properties from given force constants, 2 runs (12 atoms): 2 to 3 s each on 4 vCPUs (AMD EPYC).", "phonopy, phonon density of states from given force constants (12 atoms): 2 s on 4 vCPUs (AMD EPYC).", "phonopy, phonon dispersion from given force constants (12 atoms): 2 s on 4 vCPUs (AMD EPYC).", "Together these used 7.5 vCPU-hours."]}}